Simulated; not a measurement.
{"formula": "Na3Ca2US6", "space_group": "C2/m", "property": "effective masses", "method": {"name": "r²SCAN without spin–orbit coupling or phonons, as the bare bands' conductivity masses, averaged over each edge's carriers at 300 K", "program": "The DFT code and BoltzTraP2 26.3.1"}, "notes": ["A carrier's mass is the harmonic mean over directions.", "The distance to the next band is the least at one k-point, among the states within 0.1 eV of the edge.", "The moments are held in their order, which a real crystal may have lost at 300 K. Another order, even of nearly the same energy, can halve or double a heavy mass.", "Values are capped at 50 mₑ. A heavier mass is only rough, and the interpolation's noise can make it far too light.", "In reality an actinide's 5f bands are much changed by spin–orbit coupling and by correlation, which are left out, so the figures for any edge that is made of them are only a rough guide.", "The remaining notes are on the crystal's structure and ground state.", "A partly filled 5f shell has several states in r²SCAN, and a calculation can end in one that is up to 0.1 eV per atom above the lowest, with another gap and another ranking of the magnetic orders.", "The ground state's moments on uranium are the spins alone, without the orbital moments that spin–orbit coupling brings. The real moments on uranium, and their order, may be quite different, or they may vanish.", "r²SCAN puts the filled 5f levels of uranium too high and the empty ones too low, so the real gap may be much wider than r²SCAN's.", "With spin–orbit coupling a gap in r²SCAN is usually too narrow, so it needn't be nearer the real one than the gap without.", "r²SCAN can choose the wrong magnetic order, or give one to a crystal that really has none."], "caution": "Some of these results are doubtful; see the notes after them.", "structure": {"cell": {"a": 6.953, "b": 12.045, "c": 6.979, "beta": 109.5}, "sites": [["Na", "2a", 0, 0, 0], ["Na", "4g", 0, 0.3317, 0], ["Ca", "4h", 0, 0.1667, 0.5], ["U", "2d", 0, 0.5, 0.5], ["S", "4i", 0.2634, 0, 0.7258], ["S", "8j", 0.2331, 0.3434, 0.7298]], "relaxed_in": "r²SCAN", "starting_structure": "a calculated one from the Alexandria database"}, "values": {"electron_mass_mₑ": 8.7, "electron_masses_by_direction_mₑ": {"along b": 4.9, "along a": 7.2, "normal to the ab plane": "over 50"}, "electron_density_of_states_mass_mₑ": 16, "effective_density_of_conduction_states_at_300_K_per_cm3": 1.6e+21, "distance_to_the_next_conduction_band_of_its_spin_eV": 0.01, "hole_mass_mₑ": "over 50", "hole_masses_by_direction_mₑ": {"along a": "over 50", "along b": "over 50", "normal to the ab plane": "over 50"}, "hole_density_of_states_mass_mₑ": 25, "effective_density_of_valence_states_at_300_K_per_cm3": 3.2e+21, "distance_to_the_next_valence_band_of_its_spin_eV": 0.63}, "ground_state": {"method": "r²SCAN", "program": "dft", "energy_above_hull_meV_per_atom": 0, "magnetic_order": "antiferromagnetic"}, "notes_on_the_results": {"notes": ["Electrons: 4.91 mₑ along b, 7.18 along a and 1300 normal to the ab plane, with a harmonic mean of 8.73. Their density-of-states mass, with all bands and valleys, is 16.2 mₑ. At the edge's own wavevector, the next band of its spin lies 0.12 eV higher. Among the states within 0.1 eV of the edge, that vertical distance falls to about 0.01 eV.", "Holes: 2100 mₑ along a, 2600 along b and 19000 normal to the ab plane, with a harmonic mean of 3300. Their density-of-states mass, with all bands and valleys, is 25.4 mₑ. At the edge's own wavevector, the next band of its spin lies 0.80 eV lower. Among the states within 0.1 eV of the edge, that vertical distance falls to about 0.63 eV.", "The gap of these bands, 1.53 eV, is well under HSE06's, 3.01, so their edges may be other states than the real ones, or have other shapes.", "The magnetic cell is twice as large as the crystal's primitive cell. That folds the bands, so the next band can be the same one, brought from another wavevector."], "on_the_method": {"known_error": "We have no test on magnets or on bands as narrow as its electrons' and holes', whose masses depend strongly on the functional, and whose real carriers often hop as small polarons."}}, "run_times": {"this_property": ["r²SCAN single point with band energies, 5 runs (24 atoms, 80 k-points, spin-polarised): from 13 s (bands at 2 k-points) to 2.5 min (bands at 320 k-points) on 16 vCPUs, summing to 4.8 min.", "BoltzTraP2, band interpolation and Boltzmann transport (24 atoms, 20 bands, 242 irreducible k-points): 5 s on 4 vCPUs (Intel Xeon).", "Together these used 78 vCPU-minutes."]}}